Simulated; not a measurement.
{"formula": "Ag2InGaSe4", "space_group": "I-4", "property": "point defect", "of": {"defect": "Sn on In's site"}, "method": {"name": "r²SCAN+rVV10 supercell at one k-point, searched from several starting structures in PBEsol, corrected for its size, and set against HSE06's band edges", "program": "VASP 6.6.1, with our DFT code for the band edges and the permittivity, and pydefect 0.10.1 for the correction"}, "notes": ["Charges from +1 to −1 were calculated, in a supercell of 48 atoms whose images lie 11.1 Å apart. There, at one mean-value k-point, away from Γ, VASP relaxed ten defect structures with PBEsol, and then, with r²SCAN+rVV10, the best at each charge that the defect held. A relaxation stops, often at its first step in the second functional, once it is predicted to gain under 4 meV more in the first or 8 meV in the second, and that gain is counted. One that runs out of steps may have up to 50 meV left. The size correction (after Kumagai and Oba) uses a static permittivity of 10.7 to 11.0 by axis.", "The remaining notes are on the crystal's structure and ground state.", "r²SCAN+rVV10 puts Cu's and Ag's filled d levels too high, so such a compound's gap is typically 0.6 to 1.1 eV too narrow, and can close."], "caution": "Some of these results are doubtful; see the notes after them.", "values": {"host_band_gap_eV": 1.18, "stable_charges": [1, 0], "transition_levels": [{"charges": "+1/0", "above_valence_band_eV": 1.17, "below_conduction_band_eV": 0.02}], "formation_energy_with_fermi_level_at_valence_band_top_eV": {"+1": -0.3, "0": 0.86, "-1": 2.13}, "formation_energy_with_fermi_level_in_mid_gap_eV": 0.29, "growth_for_these_energies": {"favours_the_defect": "most", "chemical_potentials_from_elements_at_0_K_eV": {"Sn": -0.58, "In": -1.15}, "in_equilibrium_with": ["solid AgInSe₂ from the Materials Project", "solid AgSnSe₂ from the Materials Project"]}, "unpaired_electrons": {"+1": 0, "0": 1}}, "structure": {"cell": {"a": 6.048, "c": 11.377}, "sites": [["Ag", "2a", 0, 0, 0], ["Ag", "2c", 0, 0.5, 0.25], ["In", "2b", 0, 0, 0.5], ["Ga", "2d", 0, 0.5, 0.75], ["Se", "8g", 0.2316, 0.2643, 0.6312]], "relaxed_in": "r²SCAN+rVV10", "starting_structure": "a calculated one from the Materials Project"}, "ground_state": {"method": "r²SCAN+rVV10", "program": "our DFT code", "energy_above_hull_meV_per_atom": 1, "magnetic_order": "none"}, "notes_on_the_results": {"notes": ["Aligned by the mean electrostatic potential, HSE06's valence-band top lies 0.35 eV below r²SCAN+rVV10's, and its conduction-band bottom 0.25 eV above r²SCAN+rVV10's, whose gap is 0.58 eV with the supercell's settings. Unless it is said below, a deep level stays put while those edges move, so its depth changes by that edge's shift.", "No negative state was found to be stable in the gap (though the crossing (0/−1) lies only 0.08 eV inside the conduction band).", "At a charge of +1, it has 4 Se at 2.57 Å, where In had 4 Se at 2.60 Å. At a charge of 0, with one unpaired electron and 79% of the atoms' spin on one Sn and four Se, it has 4 Se at 2.70 Å, where In had 4 Se at 2.60 Å.", "At a charge of −1 it or the atoms near it can rearrange, but the best such structure that was found misses being stable by 0.08 eV where it comes nearest: it has 4 Se at 2.79 to 2.87 Å and 1 Ag at 3.38 Å, where In had 4 Se at 2.60 Å, and lies 0.8 Å off the site.", "These further numbers aren't settled. At a charge of 0 the search for a trapped electron found one that is bound by 0.03 eV, but only 22% of it lies on its leading atom. The distortion that traps the electron costs 0.35 eV, so that its light would peak at 0.81 eV.", "With the Fermi level less than 0.30 eV above the valence-band top its energy is below zero, so it would form until it had pushed the Fermi level back.", "The level (+1/0) lies inside r²SCAN's own conduction band, and would leave the gap if it moved with that edge to HSE06's. Only the nearest neighbours are listed, so longer bonds may be left out."], "on_the_method": {"known_error": "Twenty donors' levels were 0.15 eV from measured ones on average, but the seven deeper than 0.1 eV were 0.4 off and the worst 1.4; formation energies were 0.5 eV off for Schottky and Frenkel pairs, nearly all in halides, and a like calculation of neutral oxygen vacancies was 0.8 eV off."}}, "run_times": {"this_property": ["Our DFT code, r²SCAN single point, 2 runs (8 atoms): 7 s (4×4×4 k-mesh) and 19 s (200 k-points) on 4 vCPUs (AMD EPYC).", "Our DFT code, r²SCAN single point with band energies, 2 runs (8 atoms, 5×5×5 k-mesh): 12 s (bands at 3 k-points) and 23 s (bands at 97 k-points) on 4 vCPUs (AMD EPYC).", "Our DFT code, HSE06 single point (8 atoms, 75 k-points): 30 s on 16 vCPUs (AMD EPYC).", "Our DFT code, r²SCAN single point with band energies (8 atoms, 5×5×5 k-mesh, bands at 4 k-points): 10 s on 4 vCPUs (AMD EPYC).", "Our DFT code, r²SCAN DFPT Γ-point phonons, permittivity and Born charges with their ground state (8 atoms, 200 k-points, further k-points of its own for the field's response): 5.1 min on 4 vCPUs (Intel Xeon 6975P-C).", "pydefect, finite-size charge corrections, 13 runs: 1 to 4 s each on 4 vCPUs, summing to 28 s.", "Its runs, timed or not, include those on the perfect crystal, and any on an element, but not those behind its hull of competing phases."]}}